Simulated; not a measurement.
{"formula": "SrGe", "space_group": "Cmcm", "property": "Raman spectrum", "method": {"name": "harmonic modes at Γ, from force constants by perturbation theory in r²SCAN", "program": "The DFT code, with our own scripts for the modes and their symmetries", "known_error": "In our tests on 8 metals, half of 23 measured Raman lines were met within 2.1%, but three were 13 to 15% off."}, "notes": ["Only a few kinds of bond are examined in naming a mode's motion, so it may also stretch others.", "The lines' areas aren't calculated.", "The k-points can move a metal's low modes far: in our tests a denser mesh raised one by half in one metal, and made a large imaginary one real in another."], "caution": "Some of these results are doubtful; see the notes after them.", "values": {"lines_allowed_by_symmetry": 6, "strongest_line_cm-1": null, "strongest_line_percent_of_area": null, "strongest_line_efficiency_1e-9_per_cm_per_sr": null, "total_efficiency_1e-9_per_cm_per_sr": null, "lines": [{"frequency_cm-1": 87, "symmetry": "B1g", "kinetic_energy_and_motion": "Ge 59%, Sr 41%"}, {"frequency_cm-1": 104, "symmetry": "B3g", "kinetic_energy_and_motion": "Sr 93%"}, {"frequency_cm-1": 127, "symmetry": "Ag", "kinetic_energy_and_motion": "Sr 98%"}, {"frequency_cm-1": 138, "symmetry": "B1g", "kinetic_energy_and_motion": "Sr 59%, Ge 41%"}, {"frequency_cm-1": 187, "symmetry": "B3g", "kinetic_energy_and_motion": "Ge 93%; stretches Ge–Ge"}, {"frequency_cm-1": 197, "symmetry": "Ag", "kinetic_energy_and_motion": "Ge 98%; stretches Ge–Ge"}], "optical_modes_by_where_symmetry_allows_them": {"Raman": "2Ag + 2B1g + 2B3g", "infrared": "B1u + B2u + B3u"}}, "structure": {"cell": {"a": 4.829, "b": 11.385, "c": 4.19}, "sites": [["Sr", "4c", 0, 0.1364, 0.25], ["Ge", "4c", 0, 0.4297, 0.25]], "relaxed_in": "r²SCAN", "starting_structure": "a measured one from the Crystallography Open Database"}, "ground_state": {"method": "r²SCAN", "program": "dft", "energy_above_hull_meV_per_atom": 0, "magnetic_order": "none"}, "notes_on_the_results": {"notes": ["In r²SCAN the crystal has no gap, so any laser would be in resonance.", "A separate calculation of its harmonic spectrum, by frozen waves, found no imaginary mode at its own wavevectors.", "The remaining notes are on the crystal's structure and ground state.", "Learned potentials relaxed some other structures of this formula and put them higher, and DFT didn't calculate them, so one may still be lower."]}, "run_times": {"this_property": ["r²SCAN DFPT Γ-point phonons with their ground state (4 atoms, 1,760 k-points): 3.6 min on 16 vCPUs (AMD EPYC)."]}}